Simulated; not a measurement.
{"material": "I4₁/amd YSi₂(001) on I4/mmm TiAl₃(001)", "family": "joints between two conductors", "design": {"substrate": "TiAl3", "film": "YSi2", "fit": 1}, "method": "One abrupt interface between two stoichiometric slabs in vacuum, at 0 K, with the film strained to the substrate. Indices are on the axes of each space group's standard setting. Each crystal was relaxed beforehand in r²SCAN+rVV10 in VASP. The learned potential PET-MAD ranked its faces and endings, and with D3 chose the arrangement, and but for magnetic metals and some other magnets set the film's thinning and inner displacements and each slab's far face, which DFT holds as they are. r²SCAN+rVV10 in our DFT code (PAW, 480 eV, dipole correction) relaxed up to 6 Å on each side of the interface, and the same atoms of each slab alone, for up to three pairs of endings. The values are those of the pair with the highest work of separation less the cost of its two cuts, which is the potential's less what the bare slabs gain in DFT.", "check_against_measurements": {"summary": "The works were compared with published values for 30 pairs. The 6 pairs of solid elements, whose values rest on estimated surface energies, were 0.27 J/m² off (root mean square), but the 24 of a metal on a carbide, nitride or boride, mostly measured as liquid drops and then raised by 28% (the median by which the solid metals' calculated surface energies exceed their liquids' measured surface tensions), were 1.3 J/m² too high on average, and their differences hardly beat predicting none (1.15 against 1.26 J/m²). The work functions of 41 faces, nearly all of elements, were 0.31 eV off, and 0.11 eV too low on average. Works between other compounds, and the distance, are unchecked. About a fifth of the library was added after this comparison: most of its magnets, ordered alloys and semimetals, every crystal of over 24 atoms, and those with Pr, Nd or a noble gas.", "properties": {"work of separation": {"bar": "missed, with an error in a change of 1.18 J/m², against a bar of 0.45 and 1.44 for predicting no change", "least_change_taken_as_resolved": "1.45 J/m²"}, "contact potential": {"bar": "missed, with an error in a change of 0.41 eV, against a bar of 0.30 and 0.82 for predicting no change", "least_change_taken_as_resolved": "0.45 eV"}}}, "warnings": ["Nothing tests how far the two crystals would react in time, or whether this interface could be grown. Other faces, endings or oxygen contents can give very different values."], "substrate": {"formula": "TiAl3", "space_group": "I4/mmm", "lattice_lengths_A": [3.816, 3.816, 8.548], "face": "(001)", "cells_in_the_ending": 1, "outer_planes_before_relaxing": "TiAl, Al₂ at 2.1 Å", "on_the_relaxed_bare_face": "each element's outermost atom lies at a depth of 0.0 Å for Al and 0.1 Å for Ti", "bare_work_function_eV": 4.35}, "film": {"formula": "YSi2", "space_group": "I4_1/amd", "lattice_lengths_A": [3.953, 3.953, 14.593], "face": "(001)", "cells_in_the_ending": 1, "outer_planes_before_relaxing": "Si, Y at 1.2 Å, Si at 2.4 Å", "on_the_relaxed_bare_face": "each element's outermost atom lies at a depth of 0.0 Å for Si and 1.1 Å for Y", "note": "The lattice lengths are the unstrained crystal's, and the bare levels the strained film's.", "bare_work_function_eV": 4.57}, "fit": "1 cell of YSi₂(001) on 1 of TiAl₃(001), with [100] along [100], in 14.6 Å² and 24 atoms; the film is strained by −3.5% and −3.5% in the plane and +4.5% along its normal", "values": {"work_of_separation_J_per_m2": 3.97, "shortest_distance_across_A": 2.54, "contact_potential_eV": 0.22}, "standard_errors": {}, "definitions": {"work_of_separation_J_per_m2": "The energy to part the interface into two relaxed slabs, with the film still strained.", "shortest_distance_across_A": "The shortest distance between an atom of the substrate and one of the film.", "contact_potential_eV": "The film's work function less the substrate's, on the bare faces that join."}, "search": ["the learned potential PET-MAD, with D3's dispersion, relaxed 32 placings of 2 pairs of endings, and has a work of separation of 3.96 J/m² for this one", "TiAl₃ ends, before relaxing and in one cell of its face, in TiAl, Al₂ at 2.1 Å", "YSi₂ ends, before relaxing and in one cell of its face, in Si, Y at 1.2 Å, Si at 2.4 Å"], "other_endings": ["in the same DFT with TiAl₃ ending in Al₂, TiAl at 2.1 Å, which ranks 1.17 J/m² behind: contact potential +0.33 eV and work of separation 2.77 J/m², with a bare work function of 4.24 eV for TiAl₃ and Si–Al nearest across (its joined cell's furthest atom, of Al, moved 0.11 Å)"], "bonding": "shortest distance across 2.54 Å (Si–Al, the film's atom first); contacts within 1.17 times their covalent radii and 0.7 Å of both atoms' shortest: Si–Al 13.7 per nm² at 2.54 Å, Si–Ti 13.7 per nm² at 2.57 Å", "structure": {"cell_A": [[3.816, 0.0, 0.0], [0.0, 3.816, 0.0], [0.0, 0.0, 40.32]], "symbols": "Al Al Ti Al Al Al Ti Al Al Al Ti Al Si Y Si Si Y Si Si Y Si Si Y Si", "substrate_atoms": 12, "positions_from_the_learned_potential_A": [[1.91, 0.0, 7.3], [0.0, 1.91, 7.3], [0.0, 3.81, 9.34], [1.91, 1.91, 9.4], [3.82, 1.91, 11.48], [1.91, 0.0, 11.48], [1.91, 1.91, 13.59], [3.82, 3.82, 13.62], [1.91, 0.0, 15.74], [3.81, 1.91, 15.72], [3.82, 0.0, 17.85], [1.91, 1.91, 17.89], [3.81, 3.81, 33.02], [1.91, 1.91, 31.88], [0.0, 0.0, 30.71], [1.91, 0.0, 29.38], [0.01, 1.91, 28.18], [1.91, 0.0, 27.02], [1.91, 1.91, 25.66], [0.0, 0.0, 24.45], [1.91, 1.91, 23.26], [3.81, 1.91, 21.95], [1.91, 0.0, 20.79], [3.81, 1.91, 19.57]], "relaxed_positions_A": [[1.91, 0.0, 7.3], [0.0, 1.91, 7.3], [0.0, 3.81, 9.34], [1.91, 1.91, 9.4], [3.82, 1.91, 11.48], [1.91, 0.0, 11.48], [1.91, 1.91, 13.61], [3.81, 3.82, 13.62], [1.91, 0.0, 15.76], [3.81, 1.91, 15.75], [3.81, 0.0, 17.87], [1.91, 1.91, 17.92], [3.81, 3.81, 33.17], [1.9, 1.91, 32.02], [-0.0, 0.0, 30.85], [1.91, 0.0, 29.53], [0.0, 1.91, 28.32], [1.91, 0.0, 27.16], [1.9, 1.91, 25.81], [-0.0, 0.0, 24.55], [1.91, 1.91, 23.34], [3.81, 1.91, 21.99], [1.91, 0.0, 20.9], [3.81, 1.91, 19.6]], "largest_force_eV_per_A": 0.018}, "run_times": ["structure search with the learned potential PET-MAD and D3 (24 atoms): 81 s on 16 vCPUs (Intel Xeon).", "r²SCAN+rVV10 relaxation of a slab in our DFT code, 5 runs (12 to 24 atoms): 22 to 36 s each on 16 vCPUs (AMD EPYC).", "r²SCAN+rVV10 single point of a slab in our DFT code, 5 runs (12 to 24 atoms): 6 to 17 s each on 16 vCPUs (AMD EPYC, Intel Xeon)."]}